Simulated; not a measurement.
{"formula": "LiI", "space_group": "Fm-3m", "property": "the optical frequencies, with the atoms that move in each", "method": {"name": "lattice dynamics at Γ, starting from the crystal as relaxed in PBEsol", "program": "our DFT code", "run_in": "PBEsol", "as_run": ["Our DFT code calculated the vibrations at Γ by perturbation theory in PBEsol, for the relaxed crystal."], "in_general": "The harmonic frequencies at the zone centre of the primitive cell are calculated in the ground state's own method and magnetic order, for a metal or an insulator. They leave out the longitudinal shift, anharmonicity and the rest of the zone, so they can't show that a crystal is stable. Against 15 or more crystals' measurements, r²SCAN's and HSE06's highest frequency was typically 2 or 3% off, more if soft. Our DFT code gives the force constants, or VASP the forces on displaced atoms, from which our own scripts take them. The scripts impose the crystal's symmetry and the acoustic sum rule, and find the modes."}, "notes": ["Our DFT code calculated the vibrations at Γ by perturbation theory in PBEsol, for the relaxed crystal."], "structure": {"cell": {"a": 5.903}, "sites": [["Li", "4a", 0, 0, 0], ["I", "4b", 0.5, 0.5, 0.5]], "relaxed_in": "PBEsol", "starting_structure": "a measured one from the Crystallography Open Database"}, "values": {"lowest_optical_vibration_at_Γ_in_cm⁻¹": 158, "highest_vibration_at_Γ_without_the_longitudinal_shift_in_cm⁻¹": 158}, "notes_on_the_results": {"notes": ["Optical vibrations at Γ in cm⁻¹: 158 (×3). Its kinetic energy is 95% Li. In a polar crystal these are the transverse frequencies.", "Each element's frequency in cm⁻¹, if one of its atoms moved in every primitive cell, all in step, with the other atoms held, as a root mean square over sites and directions: Li 154 and I 36. The root mean square of all the frequencies at Γ, with the three acoustic ones as zero, is 112 cm⁻¹."]}, "run_times": {"this_calculation": ["Our DFT code, PBEsol DFPT Γ-point phonons with their ground state (2 atoms, 6×6×6 k-mesh): 2 s on 4 vCPUs (Intel Xeon)."]}}